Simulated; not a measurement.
{"material": "amorphous Ta₅₉La₄₁ oxide", "nominal_atomic_percent": {"La": 13.27, "O": 67.64, "Ta": 19.09}, "how_its_cells_were_made": "The learned potential PET-MAD-S 1.6 cooled 6 melts of about 99 atoms (starting temperature 4400 to 4500 K) at 97 to 99 K/ps, with its pressure corrected to DFT's, to 45% of their starting temperature, and then to 300 K in a few ps. VASP, in r²SCAN+rVV10 without spin, then relaxed each glass's atoms and volume at 0 K. Springs kept the hot anions from pairing. So fast a quench leaves more disorder than a real glass has, and the composition may really crystallise or unmix.", "cells": 6, "density": {"method": "The volume that VASP's r²SCAN+rVV10 gave after the learned potential's quench.", "known_error": "It was 4% from the measured density (root mean square) in 45 oxide glasses and dense films.", "g_per_cm3": 7.34}, "thermal_conductivity": {"method": "Calculated by the harmonic theory of Allen and Feldman, in r²SCAN+rVV10 without spin, by our plane-wave PAW DFT code. That relaxed each cell's atoms again at its volume, to 0.003 eV/Å, and found its force constants by perturbation theory, at 500 eV and Γ. They were interpolated to 4×4×4 wavevectors, with the long-ranged forces of the Born charges. A mode's diffusivity sums its couplings to the others by the heat flux, and we gave that sum's delta function a Gaussian's standard deviation of 1 meV, which is four spacings of the lower half of the modes. The modes have Bose–Einstein statistics, and the structure is frozen at every temperature. Anharmonicity, the long free paths of sound waves, any electrons' heat and a film's interfaces are left out.", "known_error": "It usually reads low, and it failed its check on films. For about 55 bulk oxide glasses at room temperature, it gave a median 0.8 of the measured value, and 0.65 to 1.1 for eight in ten. About a quarter of those were measured as diffusivities, which we multiplied by our own heat capacities. For 19 oxide and nitride films the median was 0.8 too, but that range was 0.5 to 1.6, and it predicted the changes between one laboratory's films no better than assuming none. In–Zn and In–Ga–Zn oxides read 0.45 to 0.75, and no oxide of Hf or Zr could be checked. Other temperatures are nearly unchecked, and the cold values can be much lower still, as Si₃N₄'s was at 100 K.", "numerical_tests": "In tests on three to fourteen oxide cells each, other k-points, a higher cutoff or HSE06 moved the value at 300 K by under 2%. Twice the atoms moved Al₂O₃'s by 2%, and SiO₂'s by −1 ± 8%. VASP's force constants, with our own sum, agreed within 3% in two cells.", "cautions": ["Some of these results are doubtful; see the notes after them."], "at_300_k_w_per_m_k": 0.677, "its_standard_error_over_the_cells": 0.02, "by_cell_at_300_k_w_per_m_k": {"1": 0.704, "2": 0.629, "3": 0.654, "4": 0.641, "5": 0.721, "6": 0.714}, "thermal_diffusivity_at_300_k_mm2_per_s": 0.307, "by_temperature_w_per_m_k": {"100 K": 0.365, "150 K": 0.482, "200 K": 0.569, "250 K": 0.632, "300 K": 0.677, "400 K": 0.735, "500 K": 0.767, "600 K": 0.787}, "notes_on_the_results": {"cautions": ["In cells 3 and 6, some interpolated modes away from Γ are imaginary, and are left out."]}}, "minimum_thermal_conductivity": {"method": "Cahill and Pohl's formula, for comparison, with the speeds of sound from Voigt's averages of VASP's r²SCAN+rVV10 elastic constants. For those a learned potential proposed how the ions follow a strain.", "known_error": "For about 75 oxides and nitrides, the value at 300 K was a median 1.0 times the measured one, and 0.7 to 1.6 for eight in ten. Such cells' Young's moduli average about a fifth under the measured ones, so the speeds are probably a tenth low.", "longitudinal_and_transverse_speeds_km_per_s": [4.13, 2.13], "at_300_k_w_per_m_k": 0.73, "at_high_temperature_w_per_m_k": 0.79}, "thermodynamics": {"method": "Our harmonic sums over the same r²SCAN+rVV10 modes of our DFT code, at constant volume.", "known_error": "They weren't checked against measurements. They leave out anharmonicity, expansion, the glass transition and the configurational entropy.", "heat_capacity_j_per_g_k": {"100 K": 0.14, "150 K": 0.199, "200 K": 0.244, "250 K": 0.277, "300 K": 0.301, "400 K": 0.332, "500 K": 0.35, "600 K": 0.362}, "vibrational_entropy_at_300_k_j_per_k_and_mole_of_atoms": 22.3, "zero_point_energy_mev_per_atom": 64.9}, "vibrations": {"method": "Our sums over the same harmonic r²SCAN+rVV10 modes and Allen–Feldman diffusivities of our DFT code, with the cells pooled. A participation ratio is 1 where all atoms share a mode's energy equally.", "known_error": "They weren't checked against measurements. In four cells of various glasses, VASP's wavenumbers agreed within about 5 cm⁻¹ (root mean square). So small a cell describes the lowest band poorly, and overstates a localised mode's participation ratio.", "columns": ["per cent of the modes", "their mean diffusivity in mm²/s", "per cent of the conductivity at 300 K", "their mean participation ratio at Γ", "per cent of the infrared intensity at Γ, by the Born charges of every cell"], "by_wavenumber_per_cm": {"0 to 50": [3.2, 0.627, 8.5, 0.2, 0.2], "50 to 100": [10.2, 0.425, 18.2, 0.26, 1.4], "100 to 150": [10.6, 0.35, 15.2, 0.29, 2.9], "150 to 200": [9.8, 0.268, 10.5, 0.37, 4.8], "200 to 250": [8.4, 0.222, 7.2, 0.38, 6.0], "250 to 300": [7.4, 0.25, 6.8, 0.36, 10.1], "300 to 350": [7.2, 0.277, 6.9, 0.33, 11.4], "350 to 400": [6.6, 0.285, 6.1, 0.32, 9.6], "400 to 450": [5.6, 0.259, 4.4, 0.28, 8.4], "450 to 500": [5.0, 0.257, 3.6, 0.24, 5.9], "500 to 550": [4.3, 0.247, 2.7, 0.2, 7.2], "550 to 600": [4.2, 0.268, 2.6, 0.2, 9.2], "600 to 650": [4.5, 0.275, 2.6, 0.22, 8.7], "650 to 700": [3.7, 0.293, 2.1, 0.21, 6.2], "700 to 750": [2.4, 0.311, 1.2, 0.21, 3.7], "750 to 800": [2.0, 0.243, 0.7, 0.19, 1.5], "800 to 850": [2.8, 0.123, 0.5, 0.14, 1.4], "850 to 900": [1.7, 0.061, 0.1, 0.08, 0.9], "900 to 950": [0.6, 0.023, 0.0, 0.04, 0.4]}}, "dielectric_response": {"method": "Perturbation theory in r²SCAN+rVV10 by our DFT code, on a shifted 2×2×2 mesh, with the ions' part from the harmonic modes at Γ. One soft mode can dominate that part in a cell, so these are medians over every cell.", "known_error": "These weren't themselves checked against measurements. In 356 oxide cells both constants were a median 2% above those of a method in VASP, whose static constant erred by about 25% against measured oxides. That one was 1.6 to 1.8 times too high for five of nine films with much La or Zr, and only 0.4 to 0.6 of the four highest measured constants, those of Nb₂O₅, SrTa₂O₆, LaLuO₃ and a bismuth borate.", "electronic_dielectric_constant": 4.22, "static_dielectric_constant": 21.7, "mean_born_charges_e": {"La": 4.38, "O": -2.46, "Ta": 5.69}}, "run_times": ["r²SCAN+rVV10 relaxation, perturbation theory with a field and Allen–Feldman sums in our DFT code, 6 runs (98 to 99 atoms): 588 to 650 s each on 16 vCPUs (AMD EPYC)."]}